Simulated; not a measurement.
{"step": "Ti(HI)(NH)I* → Ti(NH)I* + HI*", "face": "TiN(100)", "about": "Part of a network of reactions for the thermal atomic layer deposition of TiN on itself. The slab was cut from the crystal at rev-vdW-DF2's lattice (a = 4.230 Å), and is 6.4 Å thick, with its lowest 50% of atoms held and N and Ti outermost. In rev-vdW-DF2 it had the lowest surface energy of 6 endings with the film's own formula, of 6 low-index faces that aren't polar, each in its smallest cell. In rev-vdW-DF2's tests of this slab with Cl, CO and an adatom, a finer k-mesh than the energies' moved an energy of adsorption by up to 0.03 eV (1.4%), a wider cell (where the site was the same) by 0.010 eV (0.5%), and more held layers by 0.12 eV (6.2%), where the percentages are of those energies' mean size. Its low work function can bring the program's warning of density in the vacuum, but 7.5 Å more vacuum moved the energies of NH₃, NH₂ and Br by under 0.001 eV (0.1% of their binding). Vibrations are taken on a rigid slab, so by the reduced mass the stretch of a bond to one of its N, other than H's, can be a quarter or more too low.", "method": "Plane-wave PAW DFT in our DFT code. rev-vdW-DF2 made the structures and vibrations, from starts that learned potentials proposed, and r²SCAN+rVV10, optB88-vdW and RPBE are single points on those structures. optB88-vdW is close kin to rev-vdW-DF2, so their agreement shows little, and RPBE has no dispersion, so it binds large fragments too weakly. A star marks what is adsorbed. Each fragment is alone in its cell on a clean face, where a film that grows is crowded and rough. Energies are electronic, with no zero-point energy unless they say so. The slab is Ti48N48, with its lowest 48 atoms held, in a cell of 1.07 nm² by 25 Å, with a dipole correction. Its k-mesh is 2×2 shifted for structures and 3×3 for energies, which are extrapolated from a Gaussian smearing of 0.2 eV. Each energy had a search for lower electronic states. rev-vdW-DF2's also tested for a magnet, and the other methods have spin only where it found one. Wavenumbers are with the slab held still, so by the reduced mass the stretch of a bond to one of its atoms is too low, by up to about half where that atom is much the lighter. Reactants and products are each at their lowest found, and apart, from runs that aren't among those timed here. Atoms count as bonded within 1.22 times the sum of their covalent radii plus 0.1 Å, and hollows of different stacking aren't told apart.", "search": "The learned potential PET-MAD began 18 scans and 40 guesses with the bonds half made, and refined the lowest, which it also tried at 24 other places. Another learned potential climbed from 32 copies of the lowest tops. DFT tried 1 of the lowest paths, and a lower one may exist. Moves between sites and conformers are taken to be faster than the step. One calculator jumped between all these structures, which is the likely cause of any warning on its trajectory's energy.", "known_errors": ["Against 15 barriers of small molecules on Ru, Rh, Ir and NiAl, derived from measurements (three are those of functionals that match molecular beams, one of them RPBE), the mean absolute error was 0.41 eV (46% of the mean size) in rev-vdW-DF2, 0.50 (55%) in r²SCAN+rVV10, 0.35 (39%) in optB88-vdW and 0.16 (18%) in RPBE. On average rev-vdW-DF2 put the 7 from the gas 0.56 eV (77%) too low, the 5 splittings on the surface 0.29 eV (31%) too low and the 3 recombinations 0.28 eV (22%) too high. In rev-vdW-DF2, 29 differences between them of over 0.2 eV (0.87 on average) were 58% off, and 86% had the right sign. So rev-vdW-DF2 missed our pass mark (0.2 eV and 25%, with differences under 50% off and 85% right in sign). RPBE met it. Trends between faces are barely tested. No measured case had a halogen, a precursor or a large ligand, or was on Mo or a silicide.", "In all 26 whole reactions that were checked against tabulated enthalpies (of metal halides, carbonyls and RuO₄), all four methods put the way from the gaseous precursor to the film too far uphill, by a mean 1.6 to 1.9 eV a molecule (47% to 57% of the mean size). Their spread doesn't show this error, and how it's shared among the steps is unknown.", "A random 162 steps were searched again on PET-MAD alone, about three times as hard and from another seed. In rev-vdW-DF2 its top was over 0.1 eV lower (about 14% of a typical barrier) in 24, and that much higher in 11. Only 10 of the lower ones were converged saddles that lead to the products, and those were at most 0.5 eV lower.", "As a test of the program alone, VASP made r²SCAN+rVV10 single points on the same structures for 1099 steps of smaller fragments without spin. Its barriers differed from our DFT code's by a mean 0.004 eV (0.6% of their mean size), and by at most 0.03."], "outcome": "The top is a saddle that was converged on DFT's forces, with a negative curvature along its mode. DFT relaxations from its two sides gave the structures before and after it. Those could stop at 0.05 eV/Å, so either may be a shelf and no true minimum.", "top_above_the_reactants_eV": {"rev-vdW-DF2": 0.28, "r²SCAN+rVV10": 0.2, "optB88-vdW": 0.27, "RPBE": 0.28, "range": "0.08 eV, 31% of their mean size (0.08 eV without RPBE)"}, "reaction_energy_eV": {"rev-vdW-DF2": 0.29, "r²SCAN+rVV10": 0.22, "optB88-vdW": 0.28, "RPBE": 0.26, "range": "0.07 eV, 27% of their mean size (0.07 eV without RPBE)", "signs": "agree"}, "rates": {"about": "By transition-state theory, at kT/h over the highest in free energy of the top and the two sides, with no tunnelling, diffusion or count of equivalent paths. Where two fragments meet, a constant is per site, and is to be multiplied by both coverages. The adsorbate's atoms vibrate harmonically on a rigid slab, with imaginary modes and those under 50 cm⁻¹ raised to that, which understates the entropy of what is loosely bound.", "°C": [200, 300, 400], "forward": {"rev-vdW-DF2_zero_point_change_to_the_top_eV": 0.01, "rev-vdW-DF2_prefactor_over_the_top_at_300_°C_per_s": "1.3e+13", "log10_rate_constant_per_s": {"rev-vdW-DF2": [9.9, 10.5, 10.9], "r²SCAN+rVV10": [10.8, 11.2, 11.5], "optB88-vdW": [10.1, 10.7, 11.1], "RPBE": [10.0, 10.6, 11.0], "range": [0.9, 0.7, 0.6], "range_without_RPBE": [0.9, 0.7, 0.6]}}, "backward": {"rev-vdW-DF2_zero_point_change_to_the_top_eV": -0.02, "rev-vdW-DF2_prefactor_over_the_top_at_300_°C_per_s": "3.0e+12", "log10_rate_constant_per_s": {"rev-vdW-DF2": [12.6, 12.6, 12.6], "r²SCAN+rVV10": [12.8, 12.8, 12.7], "optB88-vdW": [12.7, 12.7, 12.7], "RPBE": [12.5, 12.5, 12.5], "range": [0.3, 0.3, 0.2], "range_without_RPBE": [0.2, 0.2, 0.1]}}}, "in_rev-vdW-DF2": {"apart": {"Ti(HI)(NH)I*": "Ti to 1 N and 4 Ti; I to 1 Ti; N to 1 Ti", "Ti(NH)I*": "Ti to 1 N and 4 Ti; I to 1 Ti; N to 1 Ti", "HI*": "I to 1 Ti"}, "along_the_path": {"before": {"eV_against_the_top_on_the_structures_mesh": -0.27, "parting_Ti1–I2_Å": 2.76, "bonded": "Ti to 1 N and 4 Ti; I to 1 Ti (×2); N to 1 Ti"}, "top": {"eV_against_the_top_on_the_structures_mesh": 0.0, "parting_Ti1–I2_Å": 3.63, "bonded": "Ti to 1 N and 4 Ti; I to 1 Ti; N to 1 Ti"}, "after": {"eV_against_the_top_on_the_structures_mesh": -0.17, "parting_Ti1–I2_Å": 4.09, "bonded": "Ti to 1 N and 4 Ti; I to 1 Ti (×2); N to 1 Ti"}}, "at_the_top": {"bonds_to_the_slab_Å": {"Ti1–N(s)": [1.93], "Ti1–Ti(s)": [2.81, 2.96, 3.11, 3.11], "I4–Ti(s)": [3.11], "N5–Ti(s)": [2.09]}, "own_bonds_Å": {"I2–H3": 1.66, "Ti1–I4": 2.72, "Ti1–N5": 1.82, "N5–H6": 1.02}, "bader_charge_e": -0.25, "bader_charges_e": {"Ti1": 1.42, "I2": 0.02, "H3": -0.08, "I4": -0.64, "N5": -1.33, "H6": 0.36}, "work_function_eV": {"clean": 3.17, "with_it": 3.55}, "d_band_centre_of_the_bonded_atoms_when_clean_eV": 0.79, "moment_of_the_cell_μB": 0.92, "largest_move_of_a_slab_atom_Å": 0.22, "wavenumbers_cm-1": "46i 3i 28 32 52 57 85 165 190 206 228 304 386 435 545 740 1982 3434", "structure_Å": "Ti1 0.00 0.00 1.97; I2 -3.44 -0.36 3.08; H3 -3.30 0.03 4.68; I4 0.66 -2.41 3.03; N5 -0.22 1.80 2.12; H6 -0.27 2.63 2.71; Ti(s) -0.30 2.04 0.05; Ti(s) 2.29 0.32 -0.11; Ti(s) -2.02 -0.55 -0.13; Ti(s) 0.57 -2.27 -0.07; N(s) 0.13 -0.11 0.04"}}, "run_times": ["a search for a fragment's poses with the learned potential PET-MAD (102 atoms): 582 s on 16 vCPUs (AMD EPYC).", "a search for a step's saddles with the learned potential PET-MAD (102 atoms): 2,162 s on 16 vCPUs (Intel Xeon).", "rev-vdW-DF2 search for a saddle and its ends in our DFT code, with the learned potential PET-MAD choosing the steps, 2 runs (102 atoms): 417 to 3,144 s each on 16 vCPUs (AMD EPYC, Intel Xeon).", "rev-vdW-DF2 relaxation of a slab in our DFT code (96 atoms): 72 s on 16 vCPUs (Intel Xeon).", "rev-vdW-DF2 single point on a slab in our DFT code, with a search for lower electronic states, 2 runs (96 atoms): 53 to 339 s each on 16 vCPUs (AMD EPYC, Intel Xeon).", "r²SCAN+rVV10 single point on a slab in our DFT code, with a search for lower electronic states (96 atoms): 141 s on 16 vCPUs (AMD EPYC).", "optB88-vdW single point on a slab in our DFT code, with a search for lower electronic states (96 atoms): 53 s on 16 vCPUs (AMD EPYC).", "RPBE single point on a slab in our DFT code, with a search for lower electronic states (96 atoms): 125 s on 16 vCPUs (Intel Xeon).", "searches for saddles and their ends with a learned potential, and not DFT (102 atoms): 11 s on one shared H100.", "rev-vdW-DF2 single point on a slab in our DFT code, with a search for lower electronic states (102 atoms): 339 s on 32 vCPUs (AMD EPYC).", "r²SCAN+rVV10 single point on a slab in our DFT code, with a search for lower electronic states (102 atoms): 311 s on 32 vCPUs (Intel Xeon).", "optB88-vdW single point on a slab in our DFT code, with a search for lower electronic states (102 atoms): 209 s on 32 vCPUs (Intel Xeon).", "RPBE single point on a slab in our DFT code, with a search for lower electronic states (102 atoms): 229 s on 32 vCPUs (Intel Xeon).", "rev-vdW-DF2 force constants of an adsorbate by finite differences in our DFT code (102 atoms): 1,641 s on 16 vCPUs (Intel Xeon)."]}